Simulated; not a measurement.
{"title": "First ligand exchange, on zinc-blende ZnS(110), with one H₂S for each top Zn, a third of them split into SH and H: SiH₃(NiPr₂) binds at S–H and loses NiPr₂ as HNiPr₂", "sort": "first ligand exchange", "process": "Steps of this sort occur in a precursor's half-cycle of atomic layer deposition. These molecules and this surface are one of many combinations that were calculated for comparison, and need not be a working process.", "equation": "S–H* + SiH₃(NiPr₂) → S–SiH₃* + HNiPr₂", "notation": "A star marks what is bound to the surface. NiPr₂ is diisopropylamido.", "surface": "zinc-blende ZnS(110), with one H₂S for each top Zn, a third of them split into SH and H", "molecules": ["SiH₃(NiPr₂), (diisopropylamino)silane (DIPAS)", "HNiPr₂, diisopropylamine"], "series": [{"series": "on several surfaces: SiH₃(NiPr₂) binds at X–H and loses NiPr₂ as HNiPr₂", "what_changes": "the surface", "here": "zinc-blende ZnS(110), with one H₂S for each top Zn, a third of them split into SH and H"}], "method": {"slab": "The slab was cut from the bulk crystal, with 5 atomic layers and a bare, relaxed back. The lowest 2 are held. The top's arrangement is the lowest in DFT of several that annealing with the learned potential PET-MAD-S proposed. The cell has r²SCAN+rVV10's own lattice constants. Its whole H₂S molecules would probably leave at the temperatures of deposition. For this record DFT relaxed all but the 24 held atoms of the slab's 78 (Zn₃₀H₁₂S₃₆), in a periodic cell of 11.39 by 10.74 Å at 90° (1.22 nm²) that is 30 Å high.", "dft": "Plane-wave PAW DFT in our DFT code, with a cutoff of 510 eV (around which the plane waves fade out), a 2×2 mesh of k-points shifted from Γ by 0.5 and 0.5 of a step, Gaussian smearing of 0.01 eV and a dipole correction. Each gas is one molecule in a box, at the same cutoff. Structures were converged on r²SCAN+rVV10's own forces, to 0.03 eV/Å unless a doubt says otherwise, by our optimiser, in which a learned potential only chooses the next point. Each energy is then a single point with a search for lower electronic states, magnetic ones included. The values in HSE06-D3(BJ), rev-vdW-DF2, RPBE and ωB97M-V are such single points on r²SCAN+rVV10's structures, and not those methods' own minima or saddles. RPBE has no dispersion term, so can put a state that dispersion binds, as it does a large adsorbed molecule, far too high.", "search": "Paths were searched with the potential PET-MAD (PET-MAD-S 1.6, learned from r²SCAN without spin), with D3(BJ) added. From 4 choices of reacting atoms it relaxed 224 poses with the bonds half made, tried to climb from 44 of them to saddles, and drove the bonds from 20 other starts, and found 4 paths, repeats included. The choices were of these sorts: at an SH₂ bonded to one Zn, with that group's own hydrogen; at an SH bonded to one Zn, with that group's own hydrogen; at an SH bonded to three Zn, with that group's own hydrogen; at an S atom bonded to three Zn, with the proton of a neighbour, an SH₂ bonded to one Zn. A second learned potential made 102 further searches for saddles and relaxed 200 poses of the adsorbed gas. 2 of the lowest paths were then tried in DFT. The record gives one that runs downhill from the gas if there is one, and otherwise the lowest, preferring those without side reactions. Each saddle has a negative curvature in DFT, and was followed down on both sides. A lower path, or another reaction altogether, may exist. Any barrier between the gas and the path's start wasn't searched for in DFT.", "warnings": "The optimiser's points go through the program's interface for dynamics, which can warn of a trajectory's energy whenever the search jumps to an unrelated structure. A real change of electronic state at a given structure shows against its single point, and is then listed as a doubt."}, "known_errors": ["This sort of step missed our check against measurements. Against 4 measured apparent activation energies, of silanes with silica's OH and of water with Al–CH₃, with zero-point terms added, r²SCAN+rVV10 was off by 0.27 eV on average (31% of their mean size), and too low in 2. On the same structures the error was 0.26 eV (30%) in HSE06-D3(BJ), 0.28 eV (33%) in rev-vdW-DF2, 0.48 eV (56%) in RPBE. Of 5 differences over 0.3 eV between those cases, r²SCAN+rVV10 had the right sign in 3, and was off by 0.45 eV (55%) on average. One reference was measured in supercritical CO₂, and one is our slope through two measured rates. No barrier of a metal precursor, or on a nitride, was checked. As a rough test of energies, one molecule's ligand exchanges in r²SCAN+rVV10 released this share of a whole cycle's measured heat, which includes the film's condensation: 72% for Al₂O₃.", "In 97 random steps of this kind, searched with one potential, a second search with twice the tries found a path more than 0.1 eV lower, or one with no barrier, in 16, where barriers averaged 0.9 eV. Three slower ones hadn't ended, and neither search can find a mechanism that wasn't among its routes.", "On our structures, mostly of non-metals, VASP's single points repeated 133 of r²SCAN+rVV10's barriers to 0.008 eV on average (1% of their mean size), and 159 reaction energies to 0.012 eV (1%). A finer k-mesh moved such values by under 0.01 eV on average (under 1%), and by 0.17 eV at most.", "Energies are electronic ones, extrapolated to no smearing, with no zero-point, thermal or entropy terms and no spin–orbit coupling. They hold for this slab and coverage, and the slab's size wasn't varied for this case."], "doubts": ["Some of these results are doubtful; see the notes after them."], "reacting_bonds": {"site_and_mechanism": "at an S atom bonded to three Zn, with the proton of a neighbour, an SH₂ bonded to one Zn", "bonds_to_form": ["H70–N86", "Si79–S59"], "bonds_to_break": ["S69–H70"], "bonds_free_to_break_or_stay": ["Si79–N86"]}, "outcome": "One saddle was found on the path. The path's largest rise is from the path's end to the products apart.", "values": [{"quantity": "barrier", "definition": "The energy of the saddle less that of the adsorbed complex. The path itself starts 0.08 eV above the latter, and no barrier between those two was calculated.", "eV": null}, {"quantity": "saddle's energy from the gas", "definition": "The energy of the saddle less that of the reactants apart. It's negative where the saddle lies below the gas's level.", "eV": null}, {"quantity": "reverse barrier", "definition": "The energy of the saddle less that of the path's end.", "eV": null}, {"quantity": "largest rise", "definition": "Each method's own largest rise from one state to a later one, between the reactants and the products, among the states that it calculated. In r²SCAN+rVV10 it's from the path's end to the products apart.", "eV": null}, {"quantity": "adsorption energy", "definition": "The energy of the adsorbed complex less that of the reactants apart. It's negative where the gas binds, before it reacts. Only places near the reacting sites were searched.", "eV": {"r²SCAN+rVV10": -0.47, "HSE06-D3(BJ)": -0.54, "rev-vdW-DF2": -0.43, "RPBE": 0.39, "ωB97M-V": -0.55}, "agreement": "The slab's 4 methods with dispersion agree on the sign, and span 0.12 eV, or 26% of r²SCAN+rVV10's value. RPBE, without dispersion, has the opposite sign to r²SCAN+rVV10."}, {"quantity": "reaction energy", "definition": "The energy of the products apart less that of the reactants apart. It's negative where the step releases energy. The surface after was relaxed from this path's end, and may not be in its lowest form.", "eV": {"r²SCAN+rVV10": 0.53, "HSE06-D3(BJ)": 0.38, "rev-vdW-DF2": 0.55, "RPBE": 0.81, "ωB97M-V": 0.5}, "agreement": "The slab's 4 methods with dispersion agree on the sign, and span 0.17 eV, or 32% of r²SCAN+rVV10's value. RPBE, without dispersion, has the same sign as r²SCAN+rVV10."}, {"quantity": "reaction energy to the lowest product found", "definition": "The same equation's energy, to the lowest product of a separate search over sites and conformers, which a learned potential proposed and DFT relaxed. No path to that product was calculated. This case's series take this value. Its route or site, before it relaxed: at an SH bonded to one Zn, with that group's own hydrogen. In it S63 is bonded to Si79 and Zn50; Si79 is bonded to H82, H80, H81 and S63.", "eV": {"r²SCAN+rVV10": -0.42, "HSE06-D3(BJ)": -0.5, "rev-vdW-DF2": -0.39, "RPBE": -0.37, "ωB97M-V": -0.41}, "agreement": "The slab's 4 methods with dispersion agree on the sign, and span 0.11 eV, or 26% of r²SCAN+rVV10's value. RPBE, without dispersion, has the same sign as r²SCAN+rVV10."}, {"quantity": "reaction energy before anything leaves", "definition": "The energy of the path's end less that of the reactants apart.", "eV": {"r²SCAN+rVV10": -0.67, "HSE06-D3(BJ)": -0.85, "rev-vdW-DF2": -0.57, "RPBE": 0.58, "ωB97M-V": -0.76}, "agreement": "The slab's 4 methods with dispersion agree on the sign, and span 0.28 eV, or 42% of r²SCAN+rVV10's value. RPBE, without dispersion, has the opposite sign to r²SCAN+rVV10."}, {"quantity": "desorption energy of what leaves", "definition": "The energy of the products apart less that of the path's end. It includes the surface's relaxation afterwards, and no barrier to it was searched for.", "eV": {"r²SCAN+rVV10": 1.19, "HSE06-D3(BJ)": 1.22, "rev-vdW-DF2": 1.12, "RPBE": 0.23, "ωB97M-V": 1.26}, "agreement": "The slab's 4 methods with dispersion agree on the sign, and span 0.14 eV, or 12% of r²SCAN+rVV10's value. RPBE, without dispersion, has the same sign as r²SCAN+rVV10."}], "notes": ["The search met a form of the surface 0.06 eV below the one that it began from, and energies count from the lower. A state that doesn't share that form may be too high by about as much.", "No rate is given, since the barrier or the vibrations that were calculated don't support one."], "states": {"about": "All of these are r²SCAN+rVV10's, unless a key names another method. An atom's number is its place in the cell, and a bonded neighbour is any atom within about 1.3 times the sum of the covalent radii, which at a saddle can be a mere contact. Energies count from the surface before the step, with any arriving gas far away. An imaginary wavenumber is from DFT's curvature along a direction that the optimiser's model gave, so its size is a lower limit. Stiff vibrations are the harmonic ones above 1300 cm⁻¹, of the atoms around the reacting bonds alone. A slab's gap and edges are those of the whole thin slab at its k-points, surface states and underside included, so they aren't the material's own. Those points omit Γ, so they can overstate even the slab's gap, and serve only to compare states. Where a molecule has no bound empty level, its LUMO is a state of its box. The dipole is the whole cell's, and is positive where its positive end is on top.", "in_order": [{"state": "the surface before the step", "is": "a minimum", "lengths_Å": {"S69–H70": 1.38}, "stiff_vibrations_per_cm": [2208, 2451], "bonded_neighbours_Å": {"S59": "Zn54 2.28, Zn38 2.29, Zn50 2.29", "S69": "H77 1.36, H70 1.38, Zn53 2.42", "H70": "S69 1.38"}, "bader_charges_e": {"S59": -0.96, "S69": -0.16, "H70": 0.14}, "gap_eV": {"r²SCAN+rVV10": 3.69, "HSE06-D3(BJ)": 4.39}, "band_edges_from_the_vacuum_eV": {"r²SCAN+rVV10": {"highest_filled": -5.94, "lowest_empty": -2.25}, "HSE06-D3(BJ)": {"highest_filled": -6.4, "lowest_empty": -2.01}}, "dipole_e_Å": 0.39}, {"state": "the arriving gas", "is": "a molecule of SiC₆H₁₇N", "lengths_Å": {"Si79–N86": 1.72}, "stiff_vibrations_per_cm": [1373, 1407, 2146, 2210, 2216, 3000, 3028], "bonded_neighbours_Å": {"Si79": "H81 1.48, H82 1.48, H80 1.49, N86 1.72", "N86": "C84 1.47, C87 1.47, Si79 1.72"}, "bader_charges_e": {"Si79": 2.9, "N86": -1.54}, "homo_lumo_gap_eV": {"r²SCAN+rVV10": 4.97, "HSE06-D3(BJ)": 5.33}}, {"state": "the adsorbed complex", "is": "a minimum off the path, the lowest that was found with the gas whole, which may lie at another site", "energy_eV": -0.47, "lengths_Å": {"Si79–N86": 1.72, "Si79–S63": 3.66, "H98–H62": 2.15}, "bonded_neighbours_Å": {"H62": "S61 1.34", "S63": "H64 1.35, Zn50 2.27", "Si79": "H81 1.48, H82 1.49, H80 1.50, N86 1.72", "N86": "C87 1.47, C84 1.47, Si79 1.72", "H98": "C88 1.09"}, "bader_charges_e": {"H62": -0.04, "S63": -0.51, "Si79": 2.9, "N86": -1.53, "H98": -0.03, "sum over the atoms from the gas": -0.01}, "gap_eV": {"r²SCAN+rVV10": 3.03, "HSE06-D3(BJ)": 3.91}, "dipole_e_Å": 0.45}, {"state": "the path's start", "is": "a minimum", "energy_eV": -0.39, "lengths_Å": {"H70–N86": 4.49, "Si79–S59": 4.41, "S69–H70": 1.38, "Si79–N86": 1.72}}, {"state": "the saddle", "is": "a saddle", "energy_eV": -0.06, "lengths_Å": {"H70–N86": 1.69, "Si79–S59": 3.74, "S69–H70": 1.46, "Si79–N86": 1.77}, "angles_deg": {"S69–H70–N86": 162, "Si79–N86–H70": 92, "N86–Si79–S59": 129}, "imaginary_wavenumber_per_cm": 129, "bonded_neighbours_Å": {"S59": "Zn50 2.27, Zn38 2.27, Zn54 2.28", "S69": "H77 1.37, H70 1.46, Zn53 2.45", "H70": "S69 1.46", "Si79": "H82 1.47, H81 1.48, H80 1.49, N86 1.77", "N86": "C84 1.49, C87 1.49, Si79 1.77"}, "bader_charges_e": {"S59": -0.95, "S69": -0.38, "H70": 0.24, "Si79": 2.87, "N86": -1.45}, "gap_eV": {"r²SCAN+rVV10": 3.67, "HSE06-D3(BJ)": 4.38}, "dipole_e_Å": 1.03}, {"state": "the path's end", "is": "a minimum", "energy_eV": -0.67, "lengths_Å": {"H70–N86": 1.04, "Si79–S59": 2.65, "S69–H70": 2.29, "Si79–N86": 1.95}, "bonded_neighbours_Å": {"S59": "Zn50 2.29, Zn54 2.30, Zn38 2.33, Si79 2.65", "S69": "H77 1.35, Zn53 2.29", "H70": "N86 1.04", "Si79": "H82 1.45, H81 1.47, H80 1.48, N86 1.95, S59 2.65", "N86": "H70 1.04, C87 1.51, C84 1.51, Si79 1.95"}, "bader_charges_e": {"S59": -1.0, "S69": -0.54, "H70": 0.42, "Si79": 2.78, "N86": -1.26}, "gap_eV": {"r²SCAN+rVV10": 3.64, "HSE06-D3(BJ)": 4.35}, "dipole_e_Å": 1.17}, {"state": "the surface after the step", "is": "a minimum", "lengths_Å": {"Si79–S59": 2.22}, "stiff_vibrations_per_cm": [2196, 2276, 2333, 2665], "bonded_neighbours_Å": {"S59": "Si79 2.22, Zn50 2.37, Zn54 2.39, Zn38 2.49", "S69": "H77 1.34, Zn53 2.23", "Si79": "H82 1.46, H81 1.47, H80 1.49, S59 2.22"}, "bader_charges_e": {"S59": -1.16, "S69": -0.5, "Si79": 2.74}, "gap_eV": {"r²SCAN+rVV10": 3.25, "HSE06-D3(BJ)": 3.96}, "band_edges_from_the_vacuum_eV": {"r²SCAN+rVV10": {"highest_filled": -5.82, "lowest_empty": -2.57}, "HSE06-D3(BJ)": {"highest_filled": -6.28, "lowest_empty": -2.33}}, "dipole_e_Å": 0.19}, {"state": "the leaving gas", "is": "a molecule of C₆H₁₅N", "lengths_Å": {"H70–N86": 1.02}, "stiff_vibrations_per_cm": [1309, 1337, 1346, 1493, 2901, 3010, 3469], "bonded_neighbours_Å": {"H70": "N86 1.02", "N86": "H70 1.02, C87 1.46, C84 1.46"}, "bader_charges_e": {"H70": 0.33, "N86": -1.04}, "homo_lumo_gap_eV": {"r²SCAN+rVV10": 5.03, "HSE06-D3(BJ)": 5.45}}]}, "structures": {"about": "Positions in Å of the reacting groups and the atoms that hold them, with the vacuum along +z. The slab is periodic in its plane, so two bonded atoms may be printed a cell apart. The minima and saddles are r²SCAN+rVV10's.", "the path's start": "Zn38 1.89 2.74 11.88; Zn50 3.54 5.47 13.83; Zn53 -0.09 -0.02 13.68; Zn54 -0.05 5.19 13.70; S59 1.85 3.93 13.83; S69 0.21 1.36 15.64; H70 0.71 2.46 14.98; H77 1.49 0.98 15.92; Si79 2.66 4.33 18.14; H80 2.91 5.62 18.85; H81 1.60 4.62 17.13; H82 3.91 3.92 17.45; C83 2.53 0.56 19.28; C84 3.15 1.94 19.46; C85 3.79 2.08 20.85; N86 2.21 3.03 19.17; C87 0.97 3.06 19.96; C88 0.71 4.43 20.58; C89 -0.24 2.61 19.14; H90 1.72 0.38 19.99; H91 2.12 0.46 18.27; H92 3.28 -0.22 19.43; H93 3.95 2.04 18.72; H94 3.04 1.99 21.64; H95 4.28 3.05 20.95; H96 4.53 1.30 21.01; H97 1.09 2.35 20.79; H98 0.53 5.19 19.80; H99 1.56 4.76 21.17; H100 -0.17 4.41 21.21; H101 -0.09 1.61 18.74; H102 -1.15 2.61 19.75; H103 -0.40 3.29 18.29", "the saddle": "Zn38 1.89 2.76 11.92; Zn50 3.51 5.45 13.82; Zn53 -0.10 -0.04 13.74; Zn54 -0.03 5.18 13.70; S59 1.85 3.91 13.88; S69 0.48 0.38 16.07; H70 0.30 1.37 17.13; H77 1.78 0.76 15.89; Si79 1.02 3.73 17.53; H80 1.27 4.96 18.31; H81 -0.11 3.96 16.60; H82 2.26 3.33 16.84; C83 1.39 0.20 19.56; C84 1.72 1.63 19.16; C85 2.28 2.41 20.34; N86 0.57 2.32 18.50; C87 -0.68 2.41 19.32; C88 -0.95 3.80 19.88; C89 -1.86 1.93 18.49; H90 0.72 0.15 20.42; H91 0.93 -0.36 18.74; H92 2.31 -0.32 19.84; H93 2.49 1.58 18.38; H94 1.54 2.48 21.15; H95 2.57 3.42 20.05; H96 3.16 1.91 20.74; H97 -0.55 1.73 20.16; H98 -1.17 4.52 19.08; H99 -0.10 4.18 20.45; H100 -1.82 3.77 20.54; H101 -1.74 0.89 18.17; H102 -2.79 2.00 19.06; H103 -1.97 2.55 17.59", "the path's end": "Zn38 1.86 2.71 11.96; Zn50 3.57 5.55 13.84; Zn53 -0.08 -0.11 13.91; Zn54 -0.11 5.32 13.63; S59 1.81 4.08 13.84; S69 0.08 0.24 16.17; H70 0.37 1.87 17.74; H77 1.43 0.26 16.18; Si79 1.25 3.48 16.36; H80 1.86 4.77 16.75; H81 -0.14 3.55 15.91; H82 2.18 2.40 16.08; C83 1.68 1.07 19.76; C84 2.04 2.23 18.84; C85 2.79 3.34 19.56; N86 0.82 2.73 18.11; C87 -0.22 3.40 18.98; C88 -0.10 4.92 18.97; C89 -1.60 2.95 18.53; H90 1.08 1.39 20.62; H91 1.14 0.29 19.22; H92 2.60 0.63 20.16; H93 2.68 1.83 18.05; H94 2.21 3.74 20.39; H95 3.04 4.16 18.88; H96 3.72 2.93 19.96; H97 -0.05 3.04 20.00; H98 -0.39 5.33 18.00; H99 0.90 5.27 19.20; H100 -0.79 5.33 19.71; H101 -1.71 1.87 18.57; H102 -2.36 3.41 19.16; H103 -1.79 3.27 17.50"}, "notes_on_the_results": {"doubts": ["Another proposed path, which might be lower, came to nothing in DFT. The path has a hump, at which no saddle was found.", "One of the potential's lowest adsorbed complexes reacted as DFT relaxed it, by this step or another, so there may be a way with no barrier, or a deeper well before the saddle.", "This path's product lies 0.9 eV above the lowest that was found in r²SCAN+rVV10, so the rise to it is this path's alone, and the step's may be far lower."]}, "run_times": ["search for the step's paths with the learned potential PET-MAD and D3(BJ) (103 atoms): 4,333 s on 16 vCPUs (AMD EPYC).", "first guesses at the step's saddles with the learned potential PET-MAD and D3(BJ) (103 atoms): 584 s on 16 vCPUs (AMD EPYC).", "searches for saddles and their ends with a learned potential, and not DFT, 2 runs (103 atoms): 21 to 228 s each on one shared H100.", "relaxations with a learned potential, and not DFT, 2 runs (81 to 103 atoms): 16 to 26 s each on one shared H100.", "checks of the proposed structures with the learned potential PET-MAD and D3(BJ), 2 runs (103 atoms): 28 to 110 s each on 8 vCPUs (Intel Xeon).", "r²SCAN+rVV10 relaxation in our DFT code, with the learned potential PET-MAD choosing the steps, 12 runs (78 to 103 atoms): 58 to 178 s each on 16 vCPUs (AMD EPYC, Intel Xeon).", "r²SCAN+rVV10 single point in our DFT code, with a search for lower electronic states, 15 runs (78 to 103 atoms): 84 to 433 s each on 16 vCPUs (AMD EPYC, Intel Xeon).", "r²SCAN+rVV10 relaxation of a molecule in our DFT code, with the learned potential PET-MAD choosing the steps, 3 runs (22 to 25 atoms): 37 to 105 s each on 8 vCPUs (AMD EPYC, Intel Xeon).", "r²SCAN+rVV10 single point of a molecule in our DFT code, with a search for lower electronic states, 3 runs (22 to 25 atoms): 46 to 102 s each on 8 vCPUs (AMD EPYC, AMD EPYC 9755, Intel Xeon).", "r²SCAN+rVV10 search for saddles and their ends in our DFT code, with the learned potential PET-MAD choosing the steps, 2 runs (103 atoms): 433 to 2,544 s each on 16 vCPUs (AMD EPYC).", "search for the lowest product with the learned potential PET-MAD and D3(BJ) (103 atoms): 378 s on 16 vCPUs (Intel Xeon).", "rev-vdW-DF2 single point in our DFT code, with a search for lower electronic states, 2 runs (78 to 81 atoms): 54 to 77 s each on 16 vCPUs (AMD EPYC).", "RPBE single point in our DFT code, with a search for lower electronic states, 2 runs (78 to 81 atoms): 64 to 106 s each on 16 vCPUs (AMD EPYC, Intel Xeon).", "HSE06-D3(BJ) single point in our DFT code, with a search for lower electronic states, 2 runs (78 to 81 atoms): 22 to 23 s each on one H100.", "ωB97M-V single point in our DFT code, with a search for lower electronic states, 2 runs (78 to 81 atoms): 59 to 62 s each on one H100.", "rev-vdW-DF2 single point of a molecule in our DFT code, with a search for lower electronic states, 2 runs (22 to 25 atoms): 27 to 33 s each on 8 vCPUs (AMD EPYC, AMD EPYC 9755).", "RPBE single point of a molecule in our DFT code, with a search for lower electronic states, 2 runs (22 to 25 atoms): 16 to 20 s each on 8 vCPUs (AMD EPYC).", "HSE06-D3(BJ) single point of a molecule in our DFT code, with a search for lower electronic states (25 atoms): 13 s on one H200.", "ωB97M-V single point of a molecule in our DFT code, with a search for lower electronic states (25 atoms): 14 s on one H200.", "HSE06-D3(BJ) single point of a molecule in our DFT code, with a search for lower electronic states (22 atoms): 13 s on one H100.", "ωB97M-V single point of a molecule in our DFT code, with a search for lower electronic states (22 atoms): 16 s on one H100.", "rev-vdW-DF2 single points on 4 structures in our DFT code, with a search for lower electronic states (103 atoms): 641 s on 16 vCPUs (Intel Xeon).", "RPBE single points on 4 structures in our DFT code, with a search for lower electronic states (103 atoms): 377 s on 16 vCPUs (Intel Xeon).", "HSE06-D3(BJ) single points on 4 structures in our DFT code, with a search for lower electronic states (103 atoms): 90 s on one H100.", "ωB97M-V single points on 4 structures in our DFT code, with a search for lower electronic states (103 atoms): 236 s on one H100.", "r²SCAN+rVV10 force constants by finite differences in our DFT code, 5 runs (78 to 103 atoms): 549 to 4,507 s each on 16 vCPUs (AMD EPYC, Intel Xeon).", "r²SCAN+rVV10 force constants by finite differences in our DFT code, 2 runs (22 to 25 atoms): 265 to 372 s each on 8 vCPUs (AMD EPYC, AMD EPYC 9755)."]}